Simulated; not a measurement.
{"molecule": "PH2(iPr)", "what": "The cross section and rate for the ionisation of isopropylphosphine by electrons, with its polarisability, in the gas", "formula": "C3H9P", "ligands": {"iPr": "isopropyl"}, "about": "Each species is calculated as one molecule in vacuum, in its lowest form found. Molecules are chosen to fill series, and some have never been made.", "series": ["The ions of MH2(iPr), in the gas", "The ions of P(iPr)X2, in the gas", "The ions of PH2X, in the gas", "The ions of PH₃₋ₙ(iPr)ₙ, in the gas"], "method": {"structure": "The lowest form found of the neutral, a singlet, from starts that the learned potential OrbMol-v2 proposed. It was relaxed in ωB97X-D3(BJ), in PySCF.", "cross_section": "The binary-encounter-Bethe (BEB) model of Kim and Rudd (Phys. Rev. A 50, 3954), a formula with no fitted constant, on the binding and kinetic energies of Hartree–Fock orbitals from PySCF 2.15.1. Those are in def2-TZVP. The level with the largest share (96%) of the orbital that ωB97X-D3(BJ)'s ion lacks is moved to ωB97M-V's vertical ionisation energy, as is any that lies above that, and the others keep Hartree–Fock's energies, which are often too deep. The rates depend strongly on those levels, so they're rougher than the peak. It's the total over all the ions that a collision gives, but leaves out excitation followed by autoionisation. Orbitals of like energies are listed together. Atoms beyond Ne have that basis uncontracted, and SBKJC core potentials, after Huo and Kim (Chem. Phys. Lett. 319, 576). Ionisation from those cores is left out.", "on_G₀W₀'s_levels": "The same sum, on ωB97X-D3(BJ)'s orbitals in that basis, with their binding energies from PySCF's G₀W₀ (density-fitted, by analytic continuation), and with no level moved. Each estimates a band of the photoelectron spectrum, without spin–orbit coupling, though beyond about 20 eV a real band often breaks up into satellites. Levels that DFT puts deeper than 40 eV only keep DFT's energies, and are marked so. A level's make-up is Löwdin's, in the free atoms' orbitals.", "dipole_and_polarisability": "ωB97M-V without its VV10 term, in PySCF, with all electrons in x2c-TZVPPall and diffuse functions. The polarisability is the electronic part alone, from the dipole in small static fields."}, "checks_against_measurements": ["On 13 measured peak cross sections of main-group molecules (etchants, CO2 and halides of Si, Ga, Ge and Sn), BEB on Hartree–Fock's levels is off by a mean of 1.54 Å² (20.6%), and it misses the limits that were set beforehand (20% in values, 50% in their differences, and 85% of those with the right sign). Its mean signed error is -9.8%, and its largest is 3.71 Å². Its differences between related molecules are 38% off, and 10 of the 11 that are clearly not zero have the right sign. On those 13, BEB on G₀W₀'s levels is off by 22.7%, and misses the limits too. On 7 more (alcohols, oxides of nitrogen and C2H2), which are too few to judge, the two are off by 12.5% and 20.6%, or 16.1% and 19.5% with a rough value for SiMe4.", "The rates, and the cross sections away from the peak, aren't checked.", "On 240 measured photoelectron bands up to 20 eV, of 50 small closed-shell molecules with no metal (matched in order), G₀W₀ is off by a mean of 0.24 eV (1.6%) and at most 1.0 eV, which passes the limit of 3% that was set beforehand. On 58 measured first bands of closed shells, many with heavy atoms, G₀W₀ is off by a mean of 0.15 eV (1.3%) and at most 0.5 eV, which passes the limit of 3% that was set beforehand. Radicals' aren't checked.", "On 16 measured polarisabilities (of hydrides, halides, three metallocenes and OsO4), ωB97M-V is off by a mean of 0.31 Å³ (3.6%), which passes the limit of 6% that was set beforehand, as do its trends. It had no case like this one, so this counts as unchecked."], "vertical_ionisation_energy_eV": {"ωB97M-V": 9.34, "PBE0-D3(BJ)": 9.17, "r²SCAN-D4": 9.1, "B2GP-PLYP-D3(BJ)": 9.25, "CCSD(T)": 9.39}, "Hartree–Fock_orbitals_[binding_eV,kinetic_eV,electrons]": [[9.7, 18.3, 2, "moved to the ionisation energy"], [12.1, 26.4, 2], [13.0, 28.3, 2], [13.4, 31.5, 2], [13.9, 21.2, 2], [14.7, 26.7, 2], [15.5, 26.7, 2], [16.1, 23.9, 2], [17.0, 24.2, 2], [20.6, 25.5, 2], [23.4, 20.6, 2], [25.4, 34.8, 2], [29.2, 32.8, 2], [305.5, 435.9, 6]], "BEB_cross_section_Å²": {"10 eV": 0.139, "12 eV": 0.568, "15 eV": 1.74, "20 eV": 4.58, "30 eV": 8.66, "50 eV": 11.8, "70 eV": 12.4, "100 eV": 11.9, "200 eV": 9.16, "500 eV": 5.26, "1000 eV": 3.16}, "its_peak": {"eV": 70, "Å²": 12.4}, "BEB_rate_coefficient_for_Maxwellian_electrons_m³_per_s": {"kT = 2 eV": {"value": 3.3e-16, "with_the_methods'_highest_and_lowest_ionisation_energies": [3.2e-16, 3.7e-16]}, "kT = 3 eV": {"value": 2.6e-15, "with_the_methods'_highest_and_lowest_ionisation_energies": [2.5e-15, 2.8e-15]}, "kT = 5 eV": {"value": 1.7e-14, "with_the_methods'_highest_and_lowest_ionisation_energies": [1.6e-14, 1.7e-14]}, "kT = 10 eV": {"value": 8.7e-14, "with_the_methods'_highest_and_lowest_ionisation_energies": [8.6e-14, 8.9e-14]}}, "on_G₀W₀'s_levels": {"G₀W₀_levels_[binding_eV,kinetic_eV,electrons,make-up]": [[9.5, 19.1, 2, "70% P 3p"], [11.5, 26.9, 2, "41% C 2p, 32% H 1s"], [12.3, 29.4, 2, "50% C 2p, 40% H 1s"], [12.6, 31.8, 2, "65% C 2p, 29% H 1s"], [13.2, 21.2, 2, "45% H 1s, 30% P 3p"], [13.9, 27.2, 2, "59% C 2p, 38% H 1s"], [14.5, 27.1, 2, "65% C 2p, 26% H 1s"], [15.2, 24.3, 2, "57% C 2p, 30% H 1s"], [15.8, 24.6, 2, "62% C 2p, 27% H 1s"], [18.7, 27.7, 2, "34% H 1s, 26% C 2p"], [20.8, 19.6, 2, "36% P 3s, 27% H 1s"], [22.5, 35.7, 2, "48% C 2s, 33% H 1s"], [25.2, 33.0, 2, "61% C 2s, 22% H 1s"], [279.6, 435.5, 6, "99% C 1s", "DFT's"]], "BEB_cross_section_Å²": {"10 eV": 0.0965, "12 eV": 0.547, "15 eV": 2.03, "20 eV": 5.24, "30 eV": 9.76, "50 eV": 13.1, "70 eV": 13.5, "100 eV": 12.9, "200 eV": 9.89, "500 eV": 5.64, "1000 eV": 3.38}, "its_peak": {"eV": 68, "Å²": 13.5}, "BEB_rate_coefficient_for_Maxwellian_electrons_m³_per_s": {"kT = 2 eV": 3.4e-16, "kT = 3 eV": 2.8e-15, "kT = 5 eV": 1.9e-14, "kT = 10 eV": 9.7e-14}, "agreement": "Its first level, at 9.51 eV, is 2% above ωB97M-V's vertical ionisation energy. Its peak is 9% above that on Hartree–Fock's levels, and its rate at kT = 3 eV is 11% above theirs."}, "in_ωB97M-V": {"dipole_moment_D": 1.22, "mean_polarisability_Å³": 10.0}, "atoms_in_ωB97X-D3(BJ)_Å": "P 0.000 0.000 0.000; H -0.504 -0.927 -0.951; H -0.452 1.135 -0.727; C -1.221 1.039 2.247; C -1.402 -0.079 1.215; C -2.789 -0.044 0.575; H -1.314 2.030 1.769; H -1.992 0.976 3.032; H -0.234 0.991 2.732; H -1.269 -1.048 1.729; H -2.943 0.904 0.034; H -3.579 -0.127 1.341; H -2.925 -0.867 -0.143", "run_times": ["ωB97X-D3(BJ) relaxations of a neutral species, with its vibrations, and its single points in four functionals and with spin–orbit coupling, and its ions at that structure, its Hartree–Fock orbitals and its dipole in small fields, in PySCF (13 atoms): 292 s on 4 vCPUs (AMD EPYC).", "ωB97X-D3(BJ) single points of a neutral and its cation, with the neutral's Hartree–Fock orbitals and G0W0 levels, in PySCF (13 atoms): 53 s on 4 vCPUs (AMD EPYC)."]}